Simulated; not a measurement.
{"formula": "InGa7Sb8", "space_group": "F-43m", "property": "spin–orbit splittings at the band edges", "method": {"name": "r²SCAN with spin–orbit coupling", "program": "dft", "known_error": "In our tests on 11 semiconductors with no atom heavier than tellurium, r²SCAN's split-off energies were typically 5% under the measured ones (in Carrier and Wei, arXiv:cond-mat/0403409), while its gaps are usually too narrow, and its spin splittings have had only one test against measurement (Sakano et al., arXiv:1205.3005)."}, "notes": ["The bands, and so the gap, were made self-consistent with spin–orbit coupling, with no atom moved.", "The ground state's gap with the coupling is from another run, whose band edges were sought in another way.", "The remaining notes are on the crystal's structure and ground state.", "With spin–orbit coupling a gap in r²SCAN+rVV10 is usually too narrow, so it needn't be nearer the real one than the gap without."], "caution": "Some of these results are doubtful; see the notes after them.", "structure": {"cell": {"a": 12.317}, "sites": [["In", "4a", 0, 0, 0], ["Ga", "4b", 0.5, 0.5, 0.5], ["Ga", "24g", 0.0002, 0.25, 0.25], ["Sb", "16e", 0.375, 0.375, 0.375], ["Sb", "16e", 0.8707, 0.8707, 0.8707]], "relaxed_in": "r²SCAN+rVV10", "starting_structure": "an ordered model of a disordered alloy, made by putting other elements into a structure from the Materials Project or the Crystallography Open Database and relaxing it with the learned potential PET-OMat"}, "values": {"r²SCAN_gap_without_the_coupling_eV": 0.27, "r²SCAN_gap_with_the_coupling_eV": 0.06, "valence_top_at": "Γ", "conduction_bottom_at": "Γ", "valence_spin_splitting_meV": 0, "conduction_spin_splitting_meV": 0, "conduction_spin_splitting_coefficient_α_eV_Å": "under 0.05"}, "ground_state": {"method": "r²SCAN+rVV10", "program": "dft", "energy_above_hull_meV_per_atom": 10, "magnetic_order": "none"}, "notes_on_the_results": {"notes": ["In so narrow a gap the coupling may have inverted the bands, which this calculation doesn't check.", "Without the coupling, the valence edge at Γ is a threefold level. With it, the edge there is fourfold, counting spins, and a twofold level lies 706 meV lower. That is large beside the gap at that point, which is 55 meV with the coupling and 270 meV without it. So the bands are near an inversion, and it isn't counted as a split-off energy.", "Without the coupling, the conduction edge isn't a threefold level that lies clear of the other bands, so it gets no split-off energy.", "Spins at the valence edge: the band's two branches lie within 1 meV of each other. At Γ the level is fourfold, or nearly, so no one linear coefficient describes it.", "Spins at the conduction edge: the band's two branches lie within 1 meV of each other. Near Γ they have no splitting that is linear in k, or one with a coefficient under 0.05 eV Å.", "The remaining notes are on the crystal's structure and ground state.", "In r²SCAN+rVV10, a gap as narrow as this crystal's is often half the real one, or less."]}, "run_times": {"this_property": ["r²SCAN single point, 2 runs (16 atoms): 11 s (3×3×3 k-mesh) and 11 s (5×5×5 k-mesh) on 4 vCPUs (AMD EPYC).", "r²SCAN single point with band energies, 3 runs (16 atoms, 4×4×4 k-mesh): from 8 s (bands at 2 k-points) to 17 s (bands at 20 k-points) on 4 vCPUs (AMD EPYC), summing to 35 s.", "r²SCAN+SOC single point with band energies (16 atoms, 3×3×3 k-mesh, with a search for the band edges over many further k-points): 44 s on 16 vCPUs (AMD EPYC).", "Together these used 16 vCPU-minutes."]}}